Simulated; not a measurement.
{"formula": "Ti2Pt2InAl", "space_group": "P-6m2", "property": "magnetic ground state among collinear orders", "method": {"name": "r²SCAN", "program": "dft", "known_error": "On metals with no moment on V to Ni or in an f shell in our tests, it told rightly whether a magnet has a net moment or is an antiferromagnet in 4 of 7, gave moments to 7 of 18 that have no magnetic order, and made weak magnets' moments several times too large. Its competing phases and elements may have used any of our builds. Put on one zero, their energies agreed within 0.13 meV per atom in nine of ten, but about one magnetic run in fifty ended in another state."}, "notes": ["The moments are spins alone, and a site's is that within a sphere whose radius is about 0.4 of its atom's shortest bond.", "The values with spin–orbit coupling rest on a further run, with no atom moved and the spins started along c. All the others leave it out.", "r²SCAN can give a metal moments that are too large, or that the real one lacks, and can choose the wrong order."], "caution": "Some of these results are doubtful; see the notes after them.", "structure": {"cell": {"a": 4.508, "c": 5.604}, "sites": [["Ti", "2g", 0, 0, 0.2395], ["Pt", "1c", "1/3", "2/3", 0], ["Pt", "1f", "2/3", "1/3", 0.5], ["In", "1d", "1/3", "2/3", 0.5], ["Al", "1e", "2/3", "1/3", 0]], "relaxed_in": "r²SCAN", "starting_structure": "a calculated one from the Open Quantum Materials Database"}, "values": {"magnetic_order": "antiferromagnetic", "kind_of_order_is_decided_in_this_method": true, "net_moment_μB_per_formula_unit": 0.0, "site_moments_μB": {"Ti": [0.52, -0.52]}, "with_spin_orbit": {"sizes_of_spin_moments_μB": {"Ti": 0.49}}, "without_it_on_the_same_k_points": {"sizes_of_spin_moments_μB": {"Ti": 0.5}}, "list_of_orders": [{"order": "the ground state's order (spins opposed in none of the Ti–Ti pairs at 2.74 Å, all at 2.91 Å and 2/3 at 4.50 Å)", "energy_meV_per_magnetic_atom": -7.1}, {"order": "spins opposed in none of the Ti–Ti pairs at 2.74 Å, all at 2.91 Å and 1/3 at 4.50 Å", "energy_meV_per_magnetic_atom": -6.3}, {"order": "spins opposed in none of the Ti–Ti pairs at 2.74 Å, all at 2.91 Å and none at 4.50 Å", "energy_meV_per_magnetic_atom": -5.7}, {"order": "parallel spins", "energy_meV_per_magnetic_atom": 0}, {"order": "spins opposed in all of the Ti–Ti pairs at 2.74 Å, none at 2.91 Å and none at 4.50 Å (0.4 μB on Ti)", "energy_meV_per_magnetic_atom": 15.1}]}, "ground_state": {"method": "r²SCAN", "program": "dft", "energy_above_hull_meV_per_atom": 78}, "notes_on_the_results": {"notes": ["By their coarse meshes of k-points, the list's energies can be several meV off.", "Spins are parallel out to 2.68 Å, and opposed in all of the Ti–Ti pairs at 2.92 Å. The spins form (101) layers 1.7 Å apart, two up and two down.", "This is the lowest state found from ten collinear starts. The list's distances and energies, per Ti, are from rougher runs with fewer k-points, on the structure relaxed from parallel spins. With the two compared states relaxed and with the full k-points, this state lies 9.6 meV per Ti below parallel spins. The list leaves out further states, from +2.1 up."]}}